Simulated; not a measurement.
{"formula": "Np2N2Se", "space_group": "P-3m1", "property": "relaxed structure and formation energy", "method": {"name": "r²SCAN", "program": "dft", "known_error": "On compounds of Pa to Cm in our tests, with or without rVV10, it missed over 50 measured formation enthalpies by 0.07 to 0.08 eV per atom and 147 volumes by 2.2% on average."}, "notes": ["A learned potential took the relaxation's first steps, and DFT finished it. No distortion of lower symmetry was looked for, except any that an order of spins or orbitals brings, so the crystal may be unstable against one.", "The values with spin–orbit coupling rest on a further run, with no atom moved and the spins started along c. All the others leave it out. With Pa to Cm we haven't tested the coupling's effect on the formation energy against measurement, and it can differ much between functionals and between programs.", "The hull is built from a list of measured and predicted phases of these elements, in the same method. Most of those were relaxed by a learned potential and then loosely by DFT, which in a few left the potential's cell as it was.", "In our tests the cohesive energies of Th to Cm missed by up to 1 eV per atom.", "The formation energy is relative to α-Np, N₂ molecules and trigonal Se.", "Our list of phases has no other structure of this formula, so none was compared.", "A partly filled 5f shell has several states in r²SCAN, and a calculation can end in one that is up to 0.1 eV per atom above the lowest, with another gap and another ranking of the magnetic orders.", "The moments on neptunium are the spins alone, without the orbital moment, which opposes the spin and is usually as large or larger. The real moments on neptunium, and their order, may be quite different, or they may vanish.", "Neptunium has no stable isotope, so this crystal is radioactive.", "With spin–orbit coupling a gap in r²SCAN is usually too narrow, so it needn't be nearer the real one than the gap without.", "r²SCAN can choose the wrong magnetic order, or give one to a crystal that really has none."], "caution": "Some of these results are doubtful; see the notes after them.", "values": {"formation_energy_eV_per_atom": -1.786, "energy_above_hull_meV_per_atom": 0, "cohesive_energy_eV_per_atom": 5.95, "band_gap_eV": 0.62, "gap_is_direct": true, "least_direct_gap_eV": 0.62, "density_g_per_cm3": 10.83, "volume_Å3_per_atom": 17.82, "magnetic_order": "antiferromagnetic", "kind_of_order_is_decided_in_this_method": true, "net_moment_μB_per_formula_unit": 0.0, "formation_energy_with_spin_orbit_eV_per_atom": -1.804, "band_gap_with_spin_orbit_eV": 0.46, "dimensions_of_bonding": 3, "is_polar": false, "nearest_neighbours_Å": {"Np–N": 2.27, "Np–Se": 3.03}, "neighbours": {"Np": "4 N (3 at 2.27 and 1 at 2.33 Å) and 3 Se at 3.03 Å", "N": "4 Np (3 at 2.27 and 1 at 2.33 Å)", "Se": "6 Np at 3.03 Å"}, "shortest_distances_of_other_pairs_Å": {"Np–Np": 3.63}, "lowest_mixture_of_other_formulas": [{"formula": "Np2N3", "space_group": "Ia-3", "share_of_atoms": 0.667, "formation_energy_eV_per_atom": -1.549, "structure_is_from": "the Materials Project"}, {"formula": "Np2Se3", "space_group": "Pnma", "share_of_atoms": 0.333, "formation_energy_eV_per_atom": -1.964, "structure_is_by_analogy": true}], "energy_above_that_mixture_meV_per_atom": -98}, "structure": {"cell": {"a": 3.826, "c": 7.026}, "sites": [["Np", "2d", "1/3", "2/3", 0.2955], ["N", "2d", "1/3", "2/3", 0.6274], ["Se", "1a", 0, 0, 0]], "relaxed_in": "r²SCAN", "before_relaxation": {"source": "a calculated one, made by putting other elements into a structure from the Materials Project or the Crystallography Open Database and relaxing it with the learned potential PET-OMat", "left_out_as_compressed": true, "compared_with": "the relaxed cell, which is over 3% larger"}}, "notes_on_the_results": {"notes": ["Through its 4 N and 3 Se, Np shares edges with 12 Np, and corners with 3 Np.", "The relaxed crystal is itself among the listed phases, one built by analogy with a form of U₂N₂Se.", "Against the structure on which the magnetic orders were first compared, the lowest one's relaxation strains the crystal by up to 2.1%.", "The band gap is direct, at K. r²SCAN puts the filled 5f levels of neptunium too high and the empty ones too low, so the real gap may be much wider than r²SCAN's.", "Spin–orbit coupling changes the gap by at most a third, and on average narrows the direct gaps by under a third of the least one, so the bands are taken not to be inverted by it."]}, "run_times": {"relaxation_and_ground_state": ["r²SCAN single point, 8 runs: from 12 s (5 atoms, 576 k-points, light settings) to 2.5 min (5 atoms, 1,352 k-points, spin-polarised) on 4 vCPUs (Intel Xeon), summing to 8.2 min.", "r²SCAN single point, 5 runs (10 atoms, spin-polarised): from 15 s (676 k-points) to 2.4 min (288 k-points, light settings) on 16 vCPUs, summing to 6.7 min.", "r²SCAN relaxation, 3 runs (spin-polarised): from 49 s (10 atoms, 144 k-points, 7 steps) to 85 s (5 atoms, 576 k-points, 8 steps) on 16 vCPUs (Intel Xeon), summing to 3.3 min.", "r²SCAN relaxation (5 atoms, 243 k-points, spin-polarised, 8 steps): 3.5 min on 4 vCPUs (Intel Xeon).", "r²SCAN single point with band energies (5 atoms, 1,352 k-points, bands at 162 k-points, spin-polarised): 46 s on 16 vCPUs (Intel Xeon).", "r²SCAN single point with band energies, 2 runs (5 atoms, spin-polarised): 57 s (196 k-points, bands at 8 k-points) and 3.2 min (1,352 k-points, bands at 5 k-points) on 4 vCPUs (Intel Xeon).", "r²SCAN+SOC single point with band energies (5 atoms, 196 k-points, bands at 8 k-points): 2.6 min on 4 vCPUs (Intel Xeon).", "r²SCAN+SOC single point with band energies (5 atoms, 196 k-points, with a search for the band edges over many further k-points): 37 s on 16 vCPUs (Intel Xeon).", "Together these used 4.3 vCPU-hours."]}}